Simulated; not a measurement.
{"formula": "CsPo2O6", "space_group": "Fd-3m", "property": "band gap", "method": {"name": "HSE06, without phonons or spin–orbit coupling, but for the values that name the coupling", "program": "dft", "known_error": "In our tests HSE06 closed several narrow gaps, of up to 0.3 eV, and an optical one of 0.75 eV. A zero can also be false where the real crystal has a lower symmetry."}, "notes": ["The calculation keeps the crystal's symmetry, so it could miss a gap that needs orbitals or charges to order, or atoms to pair.", "The remaining notes are on the crystal's structure and ground state.", "Nearly all the compounds of Po from which the hull is built are copies of like elements' compounds, so a missing competing phase is likelier than usual."], "caution": "The crystal's structure or ground state is in some doubt; see the notes after the results.", "structure": {"origin_choice": 2, "cell": {"a": 10.929}, "sites": [["Cs", "8a", 0.125, 0.125, 0.125], ["Po", "16d", 0.5, 0.5, 0.5], ["O", "48f", 0.4301, 0.125, 0.125]], "relaxed_in": "r²SCAN", "starting_structure": "a guess, made by putting other elements into another crystal's structure, with its cell estimated from like compounds, by learned potentials and a fit to DFT's volumes"}, "values": {"band_gap_eV": 0.0, "band_gap_with_spin_orbit_eV": 0.0}, "ground_state": {"method": "r²SCAN", "program": "dft", "energy_above_hull_meV_per_atom": 31, "band_gap_eV": 0.0, "band_gap_with_spin_orbit_eV": 0.0, "magnetic_order": "none"}, "notes_on_the_results": {"notes": ["The valence and conduction bands overlap, by at least 0.35 eV.", "When HSE06 is made self-consistent with spin–orbit coupling, any gap is still under 0.05 eV.", "The remaining notes are on the crystal's structure and ground state.", "The crystal's relaxation began in space group R-3m with 18 atoms in the primitive cell, and ended within 0.03 Å of the higher symmetry of space group Fd-3m.", "The ground state's bands, in r²SCAN, touch or overlap only slightly, and that functional can close a real gap."]}, "run_times": {"this_property": ["HSE06 single point with band energies (18 atoms, 4×4×4 k-mesh, bands at 2 k-points): 99 s on 16 vCPUs (Intel Xeon).", "HSE06+SOC single point (18 atoms, 4×4×4 k-mesh): 3.9 min on 32 vCPUs (Intel Xeon).", "Together these used 2.5 vCPU-hours."]}}